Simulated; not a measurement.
{"series": "Ions by the loss of F from NbFₙCl, in the gas", "what_changes": "the number of F ligands, n", "about": "These values are gathered from the members' own records, and the series may have further members that aren't given here. A pair of members is compared in the methods that have both. The methods disagree on it if two put it in opposite orders, each by more than any stated margin, and it's otherwise too close to tell if one is within that margin. Signs are counted likewise. A percentage is null where the mean size is within the margin. Agreement between methods doesn't show that they're right.", "quantities": [{"quantity": "the threshold at 0 K of dissociative attachment, with the electron on what is lost, in eV", "methods_and_checks": ["A threshold is the least energy that an electron has to bring for the parts at rest, with no barrier or resonance calculated, and a negative one means that the step gives out energy. Single points in PySCF, in a triple-zeta basis with diffuse functions (quadruple zeta for CCSD(T)), on ωB97X-D3(BJ) structures, with a shared spin–orbit shift and, unless the value is vertical, zero-point energy. A member may never have been made. Each ion has the lowest form that any start reached. Other isomers weren't searched for, and may lie lower. Thresholds of attachment aren't checked against measurements."], "members": [{"member": "e⁻ + NbFCl → NbCl + F⁻", "ωB97M-V": 3.1, "PBE0-D3(BJ)": 3.06, "r²SCAN-D4": 3.13, "B2GP-PLYP-D3(BJ)": 3.17, "CCSD(T)": 3.23}, {"member": "e⁻ + NbF2Cl → NbFCl + F⁻", "ωB97M-V": 2.58, "PBE0-D3(BJ)": 2.55, "r²SCAN-D4": 2.63, "B2GP-PLYP-D3(BJ)": 2.51, "CCSD(T)": 2.52}, {"member": "e⁻ + NbF4Cl → NbF3Cl + F⁻", "ωB97M-V": 1.7, "PBE0-D3(BJ)": 1.77, "r²SCAN-D4": 2.07, "B2GP-PLYP-D3(BJ)": 1.78, "CCSD(T)": 1.81}], "agreement": {"margin": 0.05, "all methods": {"on_each_member's_sign": {"agree": 3, "disagree": 0}, "on_each_pair's_order": {"agree": 3, "disagree": 0}}, "PBE0-D3(BJ) against ωB97M-V": {"on_each_member's_sign": {"agree": 3, "disagree": 0}, "on_each_pair's_order": {"agree": 3, "disagree": 0}, "mean_difference": 0.0, "mean_absolute_difference_as_percent_of_the_mean_size": 1.9, "mean_absolute_difference_in_changes_between_members_as_percent_of_their_mean_size": 7.9}, "r²SCAN-D4 against ωB97M-V": {"on_each_member's_sign": {"agree": 3, "disagree": 0}, "on_each_pair's_order": {"agree": 3, "disagree": 0}, "mean_difference": 0.15, "mean_absolute_difference_as_percent_of_the_mean_size": 6.1, "mean_absolute_difference_in_changes_between_members_as_percent_of_their_mean_size": 24.3}, "B2GP-PLYP-D3(BJ) against ωB97M-V": {"on_each_member's_sign": {"agree": 3, "disagree": 0}, "on_each_pair's_order": {"agree": 3, "disagree": 0}, "mean_difference": 0.0267, "mean_absolute_difference_as_percent_of_the_mean_size": 3.0, "mean_absolute_difference_in_changes_between_members_as_percent_of_their_mean_size": 10.7}, "CCSD(T) against ωB97M-V": {"on_each_member's_sign": {"agree": 3, "disagree": 0}, "on_each_pair's_order": {"agree": 3, "disagree": 0}, "mean_difference": 0.06, "mean_absolute_difference_as_percent_of_the_mean_size": 4.1, "mean_absolute_difference_in_changes_between_members_as_percent_of_their_mean_size": 13.6}}}, {"quantity": "the threshold at 0 K of dissociative ionisation, in eV", "methods_and_checks": ["A threshold is the least energy that an electron has to bring for the parts at rest, with no barrier or resonance calculated, and a negative one means that the step gives out energy. Single points in PySCF, in a triple-zeta basis with diffuse functions (quadruple zeta for CCSD(T)), on ωB97X-D3(BJ) structures, with a shared spin–orbit shift and, unless the value is vertical, zero-point energy. A member may never have been made. Each ion has the lowest form that any start reached. Other isomers weren't searched for, and may lie lower. The check that follows covers only the members that are marked as within it. On 16 measured thresholds of dissociative ionisation (of halomethanes, three hydrides and three carbonyls), ωB97M-V is off by a mean of 0.25 eV (2.1%), which passes the limit of 3% that was set beforehand, as do its trends."], "members": [{"member": "e⁻ + NbFCl → NbCl⁺ + F + 2 e⁻", "ωB97M-V": 13.6, "PBE0-D3(BJ)": 13.54, "r²SCAN-D4": 13.72, "B2GP-PLYP-D3(BJ)": 13.63, "CCSD(T)": 13.71}, {"member": "e⁻ + NbF2Cl → NbFCl⁺ + F + 2 e⁻", "ωB97M-V": 13.89, "PBE0-D3(BJ)": 13.86, "r²SCAN-D4": 14.09, "B2GP-PLYP-D3(BJ)": 13.95, "CCSD(T)": 14.04}], "agreement": {"margin": 0.05, "all methods": {"on_each_member's_sign": {"agree": 2, "disagree": 0}, "on_each_pair's_order": {"agree": 1, "disagree": 0}}, "PBE0-D3(BJ) against ωB97M-V": {"on_each_member's_sign": {"agree": 2, "disagree": 0}, "on_each_pair's_order": {"agree": 1, "disagree": 0}, "mean_difference": -0.045, "mean_absolute_difference_as_percent_of_the_mean_size": 0.3, "mean_absolute_difference_in_changes_between_members_as_percent_of_their_mean_size": 10.3}, "r²SCAN-D4 against ωB97M-V": {"on_each_member's_sign": {"agree": 2, "disagree": 0}, "on_each_pair's_order": {"agree": 1, "disagree": 0}, "mean_difference": 0.16, "mean_absolute_difference_as_percent_of_the_mean_size": 1.2, "mean_absolute_difference_in_changes_between_members_as_percent_of_their_mean_size": 27.6}, "B2GP-PLYP-D3(BJ) against ωB97M-V": {"on_each_member's_sign": {"agree": 2, "disagree": 0}, "on_each_pair's_order": {"agree": 1, "disagree": 0}, "mean_difference": 0.045, "mean_absolute_difference_as_percent_of_the_mean_size": 0.3, "mean_absolute_difference_in_changes_between_members_as_percent_of_their_mean_size": 10.3}, "CCSD(T) against ωB97M-V": {"on_each_member's_sign": {"agree": 2, "disagree": 0}, "on_each_pair's_order": {"agree": 1, "disagree": 0}, "mean_difference": 0.13, "mean_absolute_difference_as_percent_of_the_mean_size": 0.9, "mean_absolute_difference_in_changes_between_members_as_percent_of_their_mean_size": 13.8}}}, {"quantity": "the threshold at 0 K of dissociative attachment, with the electron on what remains, in eV", "methods_and_checks": ["A threshold is the least energy that an electron has to bring for the parts at rest, with no barrier or resonance calculated, and a negative one means that the step gives out energy. Single points in PySCF, in a triple-zeta basis with diffuse functions (quadruple zeta for CCSD(T)), on ωB97X-D3(BJ) structures, with a shared spin–orbit shift and, unless the value is vertical, zero-point energy. A member may never have been made. Each ion has the lowest form that any start reached. Other isomers weren't searched for, and may lie lower. Thresholds of attachment aren't checked against measurements."], "members": [{"member": "e⁻ + NbFCl → NbCl⁻ + F", "note": "The quartet of NbCl⁻ lies too close to its sextet to be sure of its spin.", "ωB97M-V": 5.42, "PBE0-D3(BJ)": 5.18, "r²SCAN-D4": 5.25, "B2GP-PLYP-D3(BJ)": 5.56, "CCSD(T)": 5.5}, {"member": "e⁻ + NbF2Cl → NbFCl⁻ + F", "note": "The methods disagree on the spin of NbFCl⁻: the quintet is lower in PBE0-D3(BJ) and r²SCAN-D4, by up to 0.17 eV. The relaxed NbFCl⁻ is taken as the triplet in every method.", "ωB97M-V": 4.66, "PBE0-D3(BJ)": 4.84, "r²SCAN-D4": 5.12, "B2GP-PLYP-D3(BJ)": 4.73, "CCSD(T)": 4.63}], "agreement": {"margin": 0.05, "all methods": {"on_each_member's_sign": {"agree": 2, "disagree": 0}, "on_each_pair's_order": {"agree": 1, "disagree": 0}}, "PBE0-D3(BJ) against ωB97M-V": {"on_each_member's_sign": {"agree": 2, "disagree": 0}, "on_each_pair's_order": {"agree": 1, "disagree": 0}, "mean_difference": -0.03, "mean_absolute_difference_as_percent_of_the_mean_size": 4.2, "mean_absolute_difference_in_changes_between_members_as_percent_of_their_mean_size": 55.3}, "r²SCAN-D4 against ωB97M-V": {"on_each_member's_sign": {"agree": 2, "disagree": 0}, "on_each_pair's_order": {"agree": 1, "disagree": 0}, "mean_difference": 0.145, "mean_absolute_difference_as_percent_of_the_mean_size": 6.2, "mean_absolute_difference_in_changes_between_members_as_percent_of_their_mean_size": 82.9}, "B2GP-PLYP-D3(BJ) against ωB97M-V": {"on_each_member's_sign": {"agree": 2, "disagree": 0}, "on_each_pair's_order": {"agree": 1, "disagree": 0}, "mean_difference": 0.105, "mean_absolute_difference_as_percent_of_the_mean_size": 2.1, "mean_absolute_difference_in_changes_between_members_as_percent_of_their_mean_size": 9.2}, "CCSD(T) against ωB97M-V": {"on_each_member's_sign": {"agree": 2, "disagree": 0}, "on_each_pair's_order": {"agree": 1, "disagree": 0}, "mean_difference": 0.025, "mean_absolute_difference_as_percent_of_the_mean_size": 1.1, "mean_absolute_difference_in_changes_between_members_as_percent_of_their_mean_size": 14.5}}}]}